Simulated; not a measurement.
{"formula": "RuIn3", "space_group": "P4_2/mnm", "property": "self-trapping of a carrier as a small polaron", "of": {"carrier": "hole"}, "method": {"name": "r²SCAN supercell at one k-point, searched from several distortions in PBEsol, with the carrier's self-interaction avoided by taking its energy from an orbital of the distorted, neutral cell and its forces from a run with a twentieth of it", "program": "VASP 6.6.1, with our DFT code for the permittivities", "known_error": "In 34 cases in oxides and halides, of which only three were free holes, it agreed with measurement on whether a carrier traps itself."}, "notes": ["The remaining notes are on the crystal's structure and ground state.", "In an intermetallic compound, boride, carbide or silicide of a transition metal, the gap in r²SCAN can be too wide as well as too narrow."], "caution": "Some of these results are doubtful; see the notes after them.", "structure": {"cell": {"a": 7.023, "c": 7.298}, "sites": [["Ru", "4f", 0.1561, 0.1561, 0], ["In", "4c", 0, 0.5, 0], ["In", "8j", 0.3449, 0.3449, 0.2636]], "relaxed_in": "r²SCAN", "starting_structure": "a calculated one from the Materials Project"}, "values": {"trapping_energy_eV": 0.0}, "ground_state": {"method": "r²SCAN", "program": "our DFT code", "energy_above_hull_meV_per_atom": 0, "magnetic_order": "none"}, "notes_on_the_results": {"notes": ["The supercell has 48 atoms, and its images lie 9.9 Å apart. In that cell, at one mean-value k-point, away from Γ, VASP relaxed five starting distortions with PBEsol, in which none bound the hole, and then the likeliest of them with r²SCAN. In r²SCAN, at that k-point, the undistorted cell's highest filled orbital is 63% on Ru and 37% on In, counting only what lies within spheres about the atoms.", "No self-trapped hole was found. From the likeliest starting structure it spread too far to count as localised in both functionals, even when the forces that it exerts on the atoms were artificially increased. So the trapping energy is given as 0. A large polaron, wider than the cell, isn't ruled out.", "A starting distortion around a single atom was calculated for Ru and In. Much of the valence-band top lies on Ru."]}, "run_times": {"this_property": ["Our DFT code, r²SCAN single point (16 atoms, 36 k-points): 10 s on 4 vCPUs (AMD EPYC).", "Our DFT code, r²SCAN DFPT Γ-point phonons, permittivity and Born charges with their ground state (16 atoms, 108 k-points, 108-point k-mesh for the density and further k-points of its own for the field's response): 2.0 min on 16 vCPUs (AMD EPYC)."]}}